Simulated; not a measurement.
{"formula": "Sc4NiTe", "space_group": "Pnma", "property": "relaxed structure and formation energy", "method": {"name": "r²SCAN", "program": "dft", "known_error": "On alloys and other crystals with few anions or none in our tests, it missed measured formation enthalpies by 0.05 eV per atom and volumes by 1.5% on average. Its competing phases and elements may have used any of our builds. Put on one zero, their energies agreed within 0.13 meV per atom in nine of ten, but about one magnetic run in fifty ended in another state."}, "notes": ["A learned potential took the relaxation's first steps, and DFT finished it. No distortion of lower symmetry was looked for, except any that an order of spins or orbitals brings, so the crystal may be unstable against one.", "The values with spin–orbit coupling rest on a further run, with no atom moved. All the others leave it out.", "The hull is built from a list of measured and predicted phases of these elements, in the same method. Most of those were relaxed by a learned potential and then loosely by DFT, which in a few left the potential's cell as it was.", "In our tests the cohesive energies of 22 transition metals missed by 0.4 eV per atom on average, and a compound carries its elements' errors in proportion.", "The states at the Fermi level are averaged over about 0.1 eV.", "A label such as Sc1 counts that element's sites, in the structure's order.", "The formation energy is relative to hcp Sc (ferromagnetic in r²SCAN, unlike the real metal; the moments lower that metal by about 40 meV per Sc atom), ferromagnetic fcc Ni and trigonal Te.", "Our list of phases has no other structure of this formula, so none was compared."], "structure": {"cell": {"a": 7.615, "b": 3.712, "c": 17.889}, "sites": [["Sc", "4c", 0.0093, 0.25, 0.0666], ["Sc", "4c", 0.3588, 0.25, 0.9513], ["Sc", "4c", 0.3547, 0.25, 0.1471], ["Sc", "4c", 0.4572, 0.25, 0.7115], ["Ni", "4c", 0.2388, 0.25, 0.5521], ["Te", "4c", 0.2381, 0.25, 0.3123]], "relaxed_in": "r²SCAN", "before_relaxation": {"source": "a calculated one from the Alexandria database", "space_group": "Pnma", "cell": {"a": 7.655, "b": 3.698, "c": 18.007}, "sites": [["Sc", "4c", 0.0119, 0.25, 0.0672], ["Sc", "4c", 0.3585, 0.25, 0.9509], ["Sc", "4c", 0.3589, 0.25, 0.1484], ["Sc", "4c", 0.4548, 0.25, 0.7122], ["Ni", "4c", 0.2379, 0.25, 0.5522], ["Te", "4c", 0.2409, 0.25, 0.3127]]}}, "values": {"formation_energy_eV_per_atom": -0.629, "energy_above_hull_meV_per_atom": 13, "cohesive_energy_eV_per_atom": 4.47, "band_gap_eV": 0.0, "states_at_fermi_level_per_eV_per_atom": 0.89, "unenhanced_sommerfeld_coefficient_mJ_per_K2_per_mol_of_atoms": 2.09, "density_g_per_cm3": 4.81, "volume_Å3_per_atom": 21.07, "magnetic_order": "none", "formation_energy_with_spin_orbit_eV_per_atom": -0.625, "band_gap_with_spin_orbit_eV": 0.0, "states_at_fermi_level_with_spin_orbit_per_eV_per_atom": 0.89, "dimensions_of_bonding": 3, "is_polar": false, "nearest_neighbours_Å": {"Sc–Ni": 2.62, "Sc–Te": 2.98}, "neighbours": {"Sc1": "3 Ni (2 at 2.68 and 1 at 2.96 Å), 1 Te at 2.99 Å and 8 Sc at 3.00 to 3.38 Å", "Sc2": "3 Ni (2 at 2.69 and 1 at 2.89 Å), 2 Te at 3.19 Å and 8 Sc at 3.33 to 3.50 Å", "Sc3": "2 Ni at 2.62 Å (90° apart), 8 Sc at 3.00 to 3.50 Å and 2 Te at 3.01 and 3.09 Å", "Sc4": "4 Te (2 at 2.98 and 2 at 3.00 Å), 6 Sc (2 at 3.20, 2 at 3.23 and 2 at 3.45 Å) and 1 Ni at 3.30 Å", "Ni": "9 Sc at 2.62 to 3.30 Å", "Te": "9 Sc at 2.98 to 3.19 Å"}, "shortest_distances_of_other_pairs_Å": {"Ni–Ni": 3.71}, "lowest_mixture_of_other_formulas": [{"formula": "Sc6NiTe2", "space_group": "P-62m", "share_of_atoms": 0.75, "formation_energy_eV_per_atom": -0.743, "structure_is_from": "the Materials Project"}, {"formula": "Sc2Ni", "space_group": "Pnma", "share_of_atoms": 0.25, "formation_energy_eV_per_atom": -0.337, "structure_is_by_analogy": true}], "energy_above_that_mixture_meV_per_atom": 13}, "notes_on_the_results": {"notes": ["Through its 1 Te, Sc1 shares corners with 8 Sc (Sc–Te–Sc 64 to 141°). Through their 2 Te, Sc2 and Sc3 each share edges with 2 Sc, and corners with 12 Sc (Sc–Te–Sc 64 to 144°). Through its 4 Te, Sc4 shares edges with 8 Sc, and corners with 16 Sc (Sc–Te–Sc 64 to 142°). That count leaves out Ni.", "The relaxed crystal is itself among the listed phases, one from Alexandria.", "No lower state came from starting with parallel or opposed spins. The relaxation ended with a net 0.58 μB in its cell of 24 atoms, which counts as only a trace, so the final run had no spin."]}, "run_times": {"relaxation_and_ground_state": ["The learned potential PET-OMat, first guess at the structure, which DFT may not use (24 atoms): 9 s on 4 vCPUs (AMD EPYC).", "r²SCAN single point, 2 runs (24 atoms): 63 s (20 k-points, spin-polarised) and 2.9 min (180 k-points) on 4 vCPUs.", "r²SCAN relaxation, 2 runs (24 atoms, 100 k-points, spin-polarised, 7 steps): 8 to 9 s each on one H100 GPU.", "r²SCAN single point, 22 runs (light settings): from 8 s (24 atoms, 108 k-points) to 2.3 min (48 atoms, 56 k-points, spin-polarised) on 16 vCPUs, summing to 20 min.", "r²SCAN single point with band energies (24 atoms, 108 k-points, bands at 118 k-points): 2.0 min on 4 vCPUs (AMD EPYC 9R45).", "r²SCAN single point with density of states (24 atoms, 42 k-points, 336-point k-mesh for the density of states): 31 s on 16 vCPUs (AMD EPYC).", "r²SCAN+SOC single point with density of states (24 atoms, 42 k-points, 336-point k-mesh for the density of states): 2.5 min on 16 vCPUs (AMD EPYC).", "Together these used 6.4 vCPU-hours and 18 s of an H100."]}}